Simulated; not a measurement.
{"series": "One O atom in each repeat of the asymmetric 22° boundary (10 -9 -1 7)/(5 -11 6 7) of Ru (hcp)", "what_changes": "its site, of which the three lowest are chosen and the rest sampled", "about": "These values are gathered from the members' own records, and the series may have further members that aren't given here. A pair of members is compared in the methods that have both. The methods disagree on it if two put it in opposite orders, each by more than any stated margin, and it's otherwise too close to tell if one is within that margin. Signs are counted likewise. A percentage is null where the mean size is within the margin. Agreement between methods doesn't show that they're right.", "quantities": [{"quantity": "the added specific resistance at 300 K, in fΩ m²", "methods_and_checks": ["Plane-wave DFT, of one flat boundary in a small repeat, which r²SCAN relaxed from learned potentials' proposals. Clean, it has about 0.66 fΩ m² in r²SCAN. A resistance is from the Landauer transmission, and leaves out the perfect crystals' ballistic one. We found no usable measurement of what a known amount of an impurity adds to a boundary's resistance. On elemental metals' clean boundaries this method missed its lab check, as in earlier studies, since real polycrystals resisted up to several times as much. These energies haven't been compared with measurements."], "members": [{"member": "number 1 of a learned potential's 136 sites", "r²SCAN": 0.04, "PBEsol": 0.04, "LAK": 0.041}, {"member": "number 2 of a learned potential's 136 sites", "r²SCAN": 0.028, "PBEsol": 0.025, "LAK": 0.032}, {"member": "number 3 of a learned potential's 136 sites", "note": "The host has changed its form, which the added resistance includes. With the guests taken out again, r²SCAN relaxes it to 0.03 eV a repeat above the clean form, where it has 0.64 fΩ m² against the clean form's 0.662.", "r²SCAN": -0.021, "PBEsol": -0.022, "LAK": -0.02}, {"member": "number 11 of a learned potential's 136 sites", "note": "The host has changed its form, which the added resistance includes. With the guests taken out again, r²SCAN relaxes it to 0.03 eV a repeat above the clean form, where it has 0.64 fΩ m² against the clean form's 0.662.", "r²SCAN": 0.009, "PBEsol": 0.007, "LAK": 0.012}, {"member": "number 26 of a learned potential's 136 sites", "note": "The host has changed its form, which the added resistance includes. With the guests taken out again, r²SCAN relaxes it to 0.21 eV a repeat above the clean form, where it has 0.624 fΩ m² against the clean form's 0.662.", "r²SCAN": -0.014, "PBEsol": -0.016, "LAK": -0.012}, {"member": "number 40 of a learned potential's 136 sites", "r²SCAN": 0.026, "PBEsol": 0.023, "LAK": 0.029}, {"member": "number 55 of a learned potential's 136 sites", "r²SCAN": -0.008, "PBEsol": -0.01, "LAK": -0.007}, {"member": "number 70 of a learned potential's 136 sites", "r²SCAN": 0.066, "PBEsol": 0.066, "LAK": 0.068}, {"member": "number 85 of a learned potential's 136 sites", "r²SCAN": 0.057, "PBEsol": 0.056, "LAK": 0.059}, {"member": "number 100 of a learned potential's 136 sites", "r²SCAN": 0.04, "PBEsol": 0.039, "LAK": 0.043}, {"member": "number 114 of a learned potential's 136 sites", "r²SCAN": 0.071, "PBEsol": 0.07, "LAK": 0.074}, {"member": "number 129 of a learned potential's 136 sites", "note": "The host has changed its form, which the added resistance includes. With the guests taken out again, r²SCAN relaxes it to 0.03 eV a repeat above the clean form, where it has 0.64 fΩ m² against the clean form's 0.662.", "r²SCAN": 0.061, "PBEsol": 0.06, "LAK": 0.063}], "agreement": {"margin": 0.01, "all methods": {"on_each_member's_sign": {"agree": 10, "disagree": 0, "too_close_to_tell": 2}, "on_each_pair's_order": {"agree": 56, "disagree": 0, "too_close_to_tell": 10}}, "PBEsol against r²SCAN": {"on_each_member's_sign": {"agree": 10, "disagree": 0, "too_close_to_tell": 2}, "on_each_pair's_order": {"agree": 57, "disagree": 0, "too_close_to_tell": 9}, "mean_difference": -0.00142, "mean_absolute_difference_as_percent_of_the_mean_size": 3.9, "mean_absolute_difference_in_changes_between_members_as_percent_of_their_mean_size": 3.0}, "LAK against r²SCAN": {"on_each_member's_sign": {"agree": 10, "disagree": 0, "too_close_to_tell": 2}, "on_each_pair's_order": {"agree": 56, "disagree": 0, "too_close_to_tell": 10}, "mean_difference": 0.00225, "mean_absolute_difference_as_percent_of_the_mean_size": 6.1, "mean_absolute_difference_in_changes_between_members_as_percent_of_their_mean_size": 2.9}}}, {"quantity": "the segregation energy from the bulk, in eV for each guest, which favours the boundary if negative", "methods_and_checks": ["Plane-wave DFT, of one flat boundary in a small repeat, which r²SCAN relaxed from learned potentials' proposals. Clean, it has about 0.66 fΩ m² in r²SCAN. A resistance is from the Landauer transmission, and leaves out the perfect crystals' ballistic one. We found no usable measurement of what a known amount of an impurity adds to a boundary's resistance. On elemental metals' clean boundaries this method missed its lab check, as in earlier studies, since real polycrystals resisted up to several times as much. These energies haven't been compared with measurements."], "members": [{"member": "number 1 of a learned potential's 136 sites", "r²SCAN": -2.43, "PBEsol": -2.46, "RPBE": -2.25}, {"member": "number 2 of a learned potential's 136 sites", "r²SCAN": -2.48, "PBEsol": -2.51, "RPBE": -2.31}, {"member": "number 3 of a learned potential's 136 sites", "note": "The host has changed its form, which the added resistance includes. With the guests taken out again, r²SCAN relaxes it to 0.03 eV a repeat above the clean form, where it has 0.64 fΩ m² against the clean form's 0.662.", "r²SCAN": -2.38, "PBEsol": -2.52, "RPBE": -2.21}, {"member": "number 11 of a learned potential's 136 sites", "note": "The host has changed its form, which the added resistance includes. With the guests taken out again, r²SCAN relaxes it to 0.03 eV a repeat above the clean form, where it has 0.64 fΩ m² against the clean form's 0.662.", "r²SCAN": -2.13, "PBEsol": -2.15, "RPBE": -2.0}, {"member": "number 26 of a learned potential's 136 sites", "note": "The host has changed its form, which the added resistance includes. With the guests taken out again, r²SCAN relaxes it to 0.21 eV a repeat above the clean form, where it has 0.624 fΩ m² against the clean form's 0.662.", "r²SCAN": -2.01, "PBEsol": -2.14, "RPBE": -1.91}, {"member": "number 40 of a learned potential's 136 sites", "r²SCAN": -1.73, "PBEsol": -1.82, "RPBE": -1.62}, {"member": "number 55 of a learned potential's 136 sites", "r²SCAN": -1.5, "PBEsol": -1.53, "RPBE": -1.41}, {"member": "number 70 of a learned potential's 136 sites", "r²SCAN": -0.91, "PBEsol": -1.0, "RPBE": -0.86}, {"member": "number 85 of a learned potential's 136 sites", "r²SCAN": -0.94, "PBEsol": -0.98, "RPBE": -0.88}, {"member": "number 100 of a learned potential's 136 sites", "r²SCAN": -0.57, "PBEsol": -0.56, "RPBE": -0.51}, {"member": "number 114 of a learned potential's 136 sites", "r²SCAN": -0.38, "PBEsol": -0.42, "RPBE": -0.33}, {"member": "number 129 of a learned potential's 136 sites", "note": "The host has changed its form, which the added resistance includes. With the guests taken out again, r²SCAN relaxes it to 0.03 eV a repeat above the clean form, where it has 0.64 fΩ m² against the clean form's 0.662.", "r²SCAN": -0.37, "PBEsol": -0.34, "RPBE": -0.33}], "agreement": {"margin": 0.1, "all methods": {"on_each_member's_sign": {"agree": 12, "disagree": 0}, "on_each_pair's_order": {"agree": 60, "disagree": 0, "too_close_to_tell": 6}}, "PBEsol against r²SCAN": {"on_each_member's_sign": {"agree": 12, "disagree": 0}, "on_each_pair's_order": {"agree": 60, "disagree": 0, "too_close_to_tell": 6}, "mean_difference": -0.05, "mean_absolute_difference_as_percent_of_the_mean_size": 3.8, "mean_absolute_difference_in_changes_between_members_as_percent_of_their_mean_size": 6.2}, "RPBE against r²SCAN": {"on_each_member's_sign": {"agree": 12, "disagree": 0}, "on_each_pair's_order": {"agree": 60, "disagree": 0, "too_close_to_tell": 6}, "mean_difference": 0.101, "mean_absolute_difference_as_percent_of_the_mean_size": 6.8, "mean_absolute_difference_in_changes_between_members_as_percent_of_their_mean_size": 6.2}}}]}